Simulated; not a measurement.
{"formula": "V2Ru5Ge", "space_group": "Pbam", "property": "Mössbauer parameters", "of": {"nucleus": "99Ru"}, "method": {"name": "r²SCAN", "program": "dft", "known_error": "In our tests its isomer shifts missed 11 measured ones by 0.06 mm/s on average, of a range of 1.9."}, "notes": ["The parameters are for atoms at rest. Velocities are for the γ ray of 89.4 keV. The coupling is eQVzz, for the excited level's tabulated quadrupole moment Q of +231 mb (Stone, IAEA, INDC(NDS)-0833, 2021). A site's number counts its element's sites in the structure's order.", "The isomer shift is against Ru metal, from the density at the nucleus by a straight line that is fitted to the measured shifts of 11 sites. Four of those are complex ions, which we calculated in salts of our own choice. We haven't compared this nucleus's calculated couplings with measured ones."], "values": {"sites": {"Ru1": {"isomer_shift_mm_per_s": -0.18, "quadrupole_coupling_mm_per_s": 0.63, "Vzz_1e21_V_per_m2": 8.15, "asymmetry": 0.09, "Vzz_axis": "at 55° to its shortest bond (to V)"}, "Ru2": {"isomer_shift_mm_per_s": -0.14, "quadrupole_coupling_mm_per_s": -0.24, "Vzz_1e21_V_per_m2": -3.11, "asymmetry": 0.19, "Vzz_axis": "along c"}, "Ru3": {"isomer_shift_mm_per_s": -0.08, "quadrupole_coupling_mm_per_s": 0.36, "Vzz_1e21_V_per_m2": 4.66, "asymmetry": 0.13, "Vzz_axis": "at 49° to its shortest bond (to Ge)"}}, "mean_isomer_shift_mm_per_s": -0.13}, "structure": {"cell": {"a": 5.247, "b": 10.105, "c": 4.055}, "sites": [["V", "4g", 0.1487, 0.1401, 0], ["Ru", "2b", 0, 0, 0.5], ["Ru", "4g", 0.1789, 0.3879, 0], ["Ru", "4h", 0.1184, 0.738, 0.5], ["Ge", "2d", 0, 0.5, 0.5]], "relaxed_in": "r²SCAN", "starting_structure": "a calculated one from the Alexandria database"}, "ground_state": {"method": "r²SCAN", "program": "dft", "energy_above_hull_meV_per_atom": 12, "magnetic_order": "none"}, "notes_on_the_results": {"notes": ["By Löwdin's projections, Ru1's d orbitals hold 7.35 electrons, and dxy + dx²−y² − (dxz + dyz)/2 − dz² is +0.06, with z along the axis of Vzz; Ru2's d orbitals hold 7.38 electrons, and dxy + dx²−y² − (dxz + dyz)/2 − dz² is −0.01, with z along the axis of Vzz; Ru3's d orbitals hold 7.30 electrons, and dxy + dx²−y² − (dxz + dyz)/2 − dz² is +0.06, with z along the axis of Vzz. These counts move charge from anions to cations, so they compare only between sites with like neighbours, and to about 0.03 electron. A positive imbalance makes Vzz more positive, but uneven p orbitals, which aren't counted, often outweigh it."]}, "run_times": {"this_property": ["r²SCAN single point with electric field gradients, 2 runs (16 atoms): 16 s (400 k-points) and 30 s (864 k-points) on 16 vCPUs (AMD EPYC).", "r²SCAN single point (16 atoms, 400 k-points): 20 s on 16 vCPUs (AMD EPYC).", "Together these used 18 vCPU-minutes."]}}